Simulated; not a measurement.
{"formula": "Pr2Co2I", "space_group": "P6_3/mmc", "property": "Bader charges", "method": {"name": "r²SCAN+rVV10, with Bader's analysis of the density", "program": "our DFT code", "known_error": "In our tests on ten compounds of lanthanides with 4f in the core, our DFT code's charge on the lanthanide was 0.03 to 0.08 e higher than VASP's, and no other element's differed by more."}, "notes": ["A Bader charge is not an oxidation state: in a salt it's usually smaller, and in an alloy it also counts how the atoms share the space.", "Our own script averages the atoms' charges, and gives any maximum of the density on a bond between two like atoms of a non-metal or metalloid to those atoms.", "Electrons between the atoms, as in an electride, count as an atom's unless the density has a maximum there.", "The values leave out spin–orbit coupling.", "The remaining notes are on the crystal's structure and ground state.", "Pr is calculated as trivalent, with its 4f electrons held in the core, so their moment and levels are left out. Its PAW file is pslibrary's, regenerated with an added f projector that was set by agreement with VASP.", "The ground state's values with spin–orbit coupling are our DFT code's without it, plus the changes that VASP finds in r²SCAN, since our DFT code can't add it with our PAW files that hold 4f electrons in the core.", "r²SCAN+rVV10 can give a metal moments that are too large, or that the real one lacks, and can choose the wrong order."], "caution": "The crystal's structure or ground state is in some doubt; see the notes after the results.", "structure": {"cell": {"a": 4.057, "c": 17.661}, "sites": [["Pr", "4e", 0, 0, 0.1072], ["Co", "4f", "1/3", "2/3", 0.5025], ["I", "2c", "1/3", "2/3", 0.25]], "relaxed_in": "r²SCAN+rVV10", "starting_structure": "a calculated one from the Materials Project"}, "values": {"mean_charges_e": {"Pr": 1.37, "Co": -0.95, "I": -0.84}, "mean_basin_volumes_Å3": {"Pr": 23.2, "Co": 19.4, "I": 40.6}}, "ground_state": {"method": "r²SCAN+rVV10", "program": "our DFT code", "energy_above_hull_meV_per_atom": 0, "magnetic_order_without_4f_moments": "ferromagnetic", "kind_of_order_is_decided_in_this_method": false}, "notes_on_the_results": {"notes": ["The remaining notes are on the crystal's structure and ground state.", "The magnetic order is undecided, since the lowest states are too close to rank with confidence."]}, "run_times": {"this_property": ["Our DFT code, r²SCAN+rVV10 single point with Bader charges (10 atoms, 432 k-points, spin-polarised): 32 s on 16 vCPUs (AMD EPYC)."]}}